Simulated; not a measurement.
{"formula": "V4SnGeC2", "space_group": "P-6m2", "property": "optical response and colour of a metal", "method": {"name": "r²SCAN", "program": "dft", "known_error": "In our tests on 21 metals, its reflectance near 633 nm missed the measured one by 4 percentage points in the median, but by 19 to 28 in copper, TiN and AuAl₂, and in an earlier test by 38 in VN."}, "notes": ["The spectrum is that of independent particles, without local fields or spin–orbit coupling. The free electrons' damping isn't calculated, but taken as 0.1 eV. The transitions between bands are smeared by 0.1 eV, and their lifetimes, which would smooth peaks and dips, are left out.", "A reflectance is a flat surface's at normal incidence, and the colour is that of its mirror reflection in daylight. They and ε are means over polarisations. The film is free-standing and has that mean ε, and the sunlight is AM1.5G. The sphere is far smaller than the wavelength, and a value for a range is a mean over photon energy.", "These are the figures of the magnetic order that is given, and can change much with that order. The plasma energy and colour can be far off if the moments are false.", "The lowest plasmon is taken as the first energy at which ε₁ rises through zero with an ε₂ under 2, or under 5 if that zero is sharp. The strongest peak of energy loss can lie far higher. Over 8 eV ε₁ often grazes zero, so the plasmon can be many eV wide, and another zero could have counted. Its energy hasn't been tested against measurement.", "The remaining notes are on the crystal's structure and ground state.", "r²SCAN puts grey tin, the reference for Sn, about 0.1 eV per atom too far below white tin, the metal (against the real difference in Mehl et al., arXiv:2010.07168). So a metal's formation energy can be about 0.1 eV too high for each Sn atom, as our fit to measured intermetallics also finds, with a wide scatter. That changes its energy above the hull only where elemental Sn is a competing phase."], "caution": "The crystal's structure or ground state is in some doubt; see the notes after the results.", "structure": {"cell": {"a": 3.053, "c": 12.47}, "sites": [["V", "2g", 0, 0, 0.3463], ["V", "2h", "1/3", "2/3", 0.1806], ["Sn", "1a", 0, 0, 0], ["Ge", "1d", "1/3", "2/3", 0.5], ["C", "2i", "2/3", "1/3", 0.2618]], "relaxed_in": "r²SCAN", "starting_structure": "a calculated one from the Open Quantum Materials Database"}, "values": {"unscreened_plasma_energy_of_free_electrons_eV": 3.86, "least_unscreened_plasma_energy_over_polarisations_eV": 2.48, "polarisation_of_plasmon_and_onset": "across c", "lowest_plasmon_eV": 17.78, "interband_onset_eV": null, "reflectance_percent": {"450 nm": 46, "550 nm": 52, "633 nm": 50, "650 nm": 50}, "permittivity_at_633_nm": {"ε1": 2.4, "ε2": 18}, "interband_ε2": {"0.5 eV": 68, "0.75 eV": 53, "1 eV": 48, "1.25 eV": 28, "1.5 eV": 21, "2 eV": 18, "3 eV": 14, "5 eV": 15}, "colour_CIELAB": {"L*": 76, "a*": 0, "b*": 5, "C*": 5}, "sunlight_absorbed_by_an_opaque_piece_percent": 44, "daylight_through_a_10_nm_film_percent": 27, "width_of_hyperbolic_range_eV": 0.0, "absorption_of_a_small_sphere_in_water_um2_per_um3": {"400 to 700 nm": 14, "700 to 1350 nm": 5.8}, "mean_interband_ε2_from_800_to_2500_nm": 41}, "ground_state": {"method": "r²SCAN", "program": "dft", "energy_above_hull_meV_per_atom": 57, "magnetic_order": "ferromagnetic", "kind_of_order_is_decided_in_this_method": false}, "notes_on_the_results": {"notes": ["The free electrons' plasma energy is 3.86 eV (4.4 across c and 2.5 along c). The plasmon is given for light polarised across c, where the crystal conducts best. That polarisation's ε₁ first rises through zero at 1.59 eV, but with an ε₂ of 17 that is too damped to count as a plasmon. The lowest zero that is sharp, or has little loss, is the plasmon at 17.78 eV.", "Up to 8 eV, the mean ε₂ of the transitions between bands has local peaks of 17 at 4.2 eV and 17 at 5.2 eV. For light polarised across c, the ε₂ of the transitions between bands is already over 1 at 0.3 eV, the lowest energy that is looked at, so no onset is given. A clear window, in which it stays under 1 just above the plasmon, is looked for only where the plasmon lies under 5 eV.", "At 633 nm, by axis, ε is 6.3 + 16i across c and −5.5 + 23i along c. Depending on the polarisation, it reflects 45% across c and 61% along c, a contrast of 16 points.", "Between 0.5 and 5 eV, a small sphere of it in water absorbs with its most prominent peak at 4.74 eV, where its cross-section for each volume is 35 μm² per μm³ and ε is −0.21 + 13i for the polarisation that absorbs most. The sphere's plasmon needs ε₁ near −3.5 and a small ε₂.", "From 1.59 eV to 2.53 eV, ε₁ is negative for one polarisation and positive for another, and that is the widest of several such stretches. But to count as hyperbolic it has to be larger in size than ε₂ in both, and no such range is 0.05 eV wide. Within that stretch it comes nearest at 2.10 eV, where ε is 6.2 + 17i across c and −7.5 + 21i along c.", "The remaining notes are on the crystal's structure and ground state.", "The magnetic order is undecided, since the lowest states are too close to rank with confidence. DFT often gives a metal weak moments that the real one lacks, so this one's may not be real."]}, "run_times": {"this_property": ["r²SCAN single point with independent-particle optics (8 atoms, 1,024 k-points, 99 bands, k·p interpolation between the k-points, spin-polarised): 2.9 min on 4 vCPUs (AMD EPYC)."]}}